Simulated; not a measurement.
{"formula": "La3Rh4Zn7", "space_group": "C2/m", "property": "Bader charges", "method": {"name": "r²SCAN, with Bader's analysis of the density", "program": "our DFT code", "known_error": "In our tests on over 100 crystals, our DFT code's and VASP's mean charges of an element differed by 0.01 e in the median, and by about 0.3 e at most, in perchlorates, where our DFT code's match a calculation with all the electrons."}, "notes": ["Sites are numbered by element in the order of the structure's list, and are given only where an element's atoms differ by 0.05 e or more.", "A Bader charge is not an oxidation state: in a salt it's usually smaller, and in an alloy it also counts how the atoms share the space.", "Our own script averages the atoms' charges, and gives any maximum of the density on a bond between two like atoms of a non-metal or metalloid to those atoms.", "Electrons between the atoms, as in an electride, count as an atom's unless the density has a maximum there."], "structure": {"cell": {"a": 15.124, "b": 4.344, "c": 9.512, "beta": 123.55}, "sites": [["La", "2a", 0, 0, 0], ["La", "4i", 0.3032, 0, 0.2985], ["Rh", "4i", 0.1003, 0, 0.8141], ["Rh", "4i", 0.3133, 0, 0.6875], ["Zn", "2c", 0, 0, 0.5], ["Zn", "4i", 0.1301, 0, 0.3991], ["Zn", "4i", 0.317, 0, 0.9804], ["Zn", "4i", 0.4921, 0, 0.7255]], "relaxed_in": "r²SCAN", "starting_structure": "a calculated one from the Alexandria database"}, "values": {"mean_charges_e": {"La": 1.44, "Rh": -1.07, "Zn": 0.0}, "charges_of_unlike_sites_e": {"La1": 1.49, "La2": 1.41, "Zn1": -0.07, "Zn2": 0.03, "Zn3": -0.05, "Zn4": 0.04}, "mean_basin_volumes_Å3": {"La": 21.2, "Rh": 21.8, "Zn": 15.6}}, "ground_state": {"method": "r²SCAN", "program": "our DFT code", "energy_above_hull_meV_per_atom": 72, "magnetic_order": "none"}, "run_times": {"this_property": ["Our DFT code, r²SCAN single point with Bader charges (14 atoms, 400 k-points): 27 s on 16 vCPUs (AMD EPYC)."]}}